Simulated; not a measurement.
{"formula": "MgZnO2", "space_group": "Pmc2_1", "property": "a dopant's or impurity's charge states, levels and formation energy", "of": {"defect": "interstitial C"}, "series": ["Guests between the atoms in MgZnO2 (Pmc2_1)", "C between the atoms in different crystals"], "results": {"r²SCAN": {"method": {"name": "r²SCAN supercell at one k-point, searched from several starting structures in PBEsol, corrected for its size, and set against HSE06's band edges, with the energies of the states that are stable or nearly so from a larger supercell of 160 atoms", "program": "VASP 6.6.1 for the supercells and the alignment of the band edges, and our DFT code for the host's permittivities, gap in HSE06 and competing phases, with our own scripts for the search, the relaxations and the size correction", "known_error": "As it's run here, against 10 measured levels of interstitials (all in Si or Ge), this method was 0.08 eV off on average, or 7% of the gap (18% at worst), where guessing mid-gap is 27% off. Any that it didn't find in the gap (2) count as at its edge. That passed our mark. The tests of the method as it's run here weren't blind: the calculation, and our rules for which values count, were refined after results on those cases had been seen, though nothing was fitted to them. Formation energies were checked only for 8 interstitial 3d metals in Si, and were 0.43 eV (16%) from measured ones on average, and mostly too low.", "formation_energies": "They are VASP's, all lowered by 0.23 eV, which is our DFT code's difference from it on single points at a charge of +2, each with its own elements. That is because VASP's PAW files here are lighter. At a charge of 0 the shifted energy still lies about 0.18 eV below our DFT code's."}, "values": {"host_band_gap_in_HSE06_eV": 3.87, "stable_charges": [4, 2, 1, 0], "further_charges_may_be_stable": true, "transition_levels": [{"charges": "+4/+2", "above_valence_band_eV": 1.17, "below_conduction_band_eV": 2.7}, {"charges": "+2/+1", "above_valence_band_eV": 2.34, "below_conduction_band_eV": 1.52}, {"charges": "+1/0", "above_valence_band_eV": 2.88, "below_conduction_band_eV": 0.98}], "formation_energy_with_fermi_level_at_valence_band_top_eV": {"+4": -2.77, "+2": -0.44, "+1": 1.9, "0": 4.79, "-1": 8.99}, "formation_energy_with_fermi_level_in_mid_gap_eV": 3.43, "growth_for_these_energies": {"favours_the_defect": "most", "chemical_potentials_from_elements_at_0_K_eV": {"C": 0.0}, "in_equilibrium_with": ["elemental C"]}, "unpaired_electrons": {"+4": 0, "+2": 0, "+1": 1, "0": 2}, "capture_of_a_carrier": {"charge_before": 1, "captures": "hole", "zero_phonon_line_eV": 2.34, "relaxation_energy_eV": 1.43, "mean_phonon_energy_meV": null, "huang_rhys_factor": null, "classical_barrier_to_nonradiative_capture_eV": null, "emission_peak_if_radiative_eV": 0.91, "emission_width_at_300_K_eV": null}}, "bader_charges": {"method": "Bader's partition of r²SCAN's density in our DFT code, on VASP's structures and spins, in units of e. They are usually much smaller than formal charges.", "by_the_cell's_charge": {"+4": {"guest": 2.31, "nearest_neighbours": [{"element": "O", "count": 3, "mean_charge": -1.35, "in_the_perfect_crystal": -1.5}]}, "+2": {"guest": 1.21, "nearest_neighbours": [{"element": "O", "count": 2, "mean_charge": -1.38, "in_the_perfect_crystal": -1.5}]}, "+1": {"guest": 0.54, "nearest_neighbours": [{"element": "O", "count": 1, "mean_charge": -1.3, "in_the_perfect_crystal": -1.5}]}, "0": {"guest": -0.09, "nearest_neighbours": [{"element": "O", "count": 1, "mean_charge": -1.34, "in_the_perfect_crystal": -1.5}]}}}, "second_code": {"method": "Our DFT code repeated the stable states in r²SCAN as single points on VASP's structures and spins, with its own PAW files and its own energies of the elements. It then searched each for a lower electronic state, with the spin free and the atoms held. The structures, the band edges, any change in a larger supercell and any hydrogen-like estimate are taken from the first calculation, so those aren't checked.", "levels_above_valence_band": {"(+2/+1)": {"VASP_eV": 2.34, "dft_eV": 2.44, "difference_as_percent_of_the_gap": 2.5}, "(+1/0)": {"VASP_eV": 2.88, "dft_eV": 2.96, "difference_as_percent_of_the_gap": 2.1}}, "formation_energy_from_the_elements_in_mid_gap": {"VASP_eV": 3.65, "dft_eV": 3.42, "difference_as_percent": -6.2}, "search_by_charge": {"+4": "It found no state more than 0.05 eV lower.", "+2": "It found no state more than 0.05 eV lower.", "+1": "It found no state more than 0.05 eV lower.", "0": "It found no state more than 0.05 eV lower."}}}, "HSE06": {"method": {"name": "HSE06 supercell at one k-point, with the atoms relaxed from where r²SCAN left them after a search in PBEsol, and corrected for its size, with r²SCAN's changes of energy in a larger supercell of 160 atoms", "program": "Our DFT code, after the semilocal runs in VASP 6.6.1, with our own scripts for the search, the relaxations and the size correction", "known_error": "As it's run here, against 9 measured levels of interstitials (all in Si or Ge), this method was 0.13 eV off on average, or 12% of the gap (28% at worst), where guessing mid-gap is 26% off. Any that it didn't find in the gap (2) count as at its edge. That missed our pass mark, since it lacked over a fifth of the levels. It gave no value for 1 more. The tests of the method as it's run here weren't blind: the calculation, and our rules for which values count, were refined after results on those cases had been seen, though nothing was fitted to them."}, "values": {"host_band_gap_eV": 3.87, "stable_charges": null, "transition_levels": [{"charges": "+4/+2", "above_valence_band_eV": null, "below_conduction_band_eV": null}, {"charges": "+2/+1", "above_valence_band_eV": null, "below_conduction_band_eV": null}, {"charges": "+1/0", "above_valence_band_eV": null, "below_conduction_band_eV": null}]}, "second_code": {"method": "For a random sample, VASP repeated this study in HSE06 with its own PAW files, from the same structures of r²SCAN's, which it relaxed. It shares the host's gap, the step from the supercell's k-point to the valence-band top, the permittivity and r²SCAN's changes in a larger supercell. It tried only the spins that r²SCAN had, and made no search for a lower state."}}, "DD-RSH-CAM": {"method": {"name": "DD-RSH-CAM supercell at one k-point, with the atoms relaxed from where r²SCAN left them after a search in PBEsol, and corrected for its size, with r²SCAN's changes of energy in a larger supercell of 160 atoms", "program": "Our DFT code, after the semilocal runs in VASP 6.6.1, with our own scripts for the search, the relaxations and the size correction", "known_error": "As it's run here, against 9 measured levels of interstitials (all in Si or Ge), this method was 0.23 eV off on average, or 20% of the gap (54% at worst), and mostly too high, where guessing mid-gap is 26% off. Any that it didn't find in the gap (2) count as at its edge. That missed our pass mark, since it lacked over a fifth of the levels. It gave no value for 1 more. The tests of the method as it's run here weren't blind: the calculation, and our rules for which values count, were refined after results on those cases had been seen, though nothing was fitted to them."}, "values": {"host_band_gap_eV": 5.73, "stable_charges": null, "transition_levels": [{"charges": "+4/+2", "above_valence_band_eV": null, "below_conduction_band_eV": null}, {"charges": "+2/+1", "above_valence_band_eV": null, "below_conduction_band_eV": null}, {"charges": "+1/0", "above_valence_band_eV": null, "below_conduction_band_eV": null}]}, "second_code": {"method": "For a random sample, VASP repeated this study in DD-RSH-CAM with its own PAW files, from the same structures of r²SCAN's, which it relaxed. It shares the host's gap, the step from the supercell's k-point to the valence-band top, the permittivity and r²SCAN's changes in a larger supercell. It tried only the spins that r²SCAN had, and made no search for a lower state."}}}, "agreement": "This defect has settled charges or levels only in r²SCAN, so no other functional confirms them.", "formation_energy_from_the_elements_in_mid_gap": {"about": "The guest comes from its element at 0 K, and any atom that it replaces returns to its own, so no compound limits their chemical potentials. The Fermi level is in the middle of HSE06's gap, and each method has its own lowest charge there. The elements have r²SCAN's structures and magnetic orders in each method, but for weak moments and moves worth under 0.05 eV, and any change that r²SCAN found in a larger supercell is added in each. Unless it's noted otherwise, the r²SCAN and rev-vdW-DF2 values are VASP's, shifted by our DFT code's difference from it on single points in r²SCAN. The HSE06 value comes from the same code and supercells as its levels, with no dispersion forces. The rev-vdW-DF2 value comes from single points in VASP on r²SCAN's structures and spins, at each charge within 0.5 eV of the lowest in r²SCAN. HSE06's and rev-vdW-DF2's formation energies haven't been checked against measurements. The shift of VASP's values is 0.23 eV downwards.", "r²SCAN": {"program": "VASP, shifted towards our DFT code", "charge": 2, "energy_eV": 3.42}, "HSE06": {"no_value": "It isn't settled in this method."}, "rev-vdW-DF2": {"program": "VASP, shifted towards our DFT code", "charge": 2, "energy_eV": 3.36}, "agreement": {"on_the_sign": "they agree", "spread_eV": 0.06, "spread_as_percent_of_the_mean_size": 2}}, "explaining_quantities": {"about": "These are for the first supercell, and the charges that came out stable, except those whose energy is only an estimate. Each functional relaxes from the last one's structure, and stops once it's predicted to gain under 8 meV more (16 in r²SCAN, after its first step), so distances may be a few hundredths of an Å off its own minimum, or still the last one's. One k-point can split bonds that should be equal, by as much as 6% for a soft centre in a narrow gap, and so a splitting of that size doesn't show a real distortion. A guest's move off its site may be false too. Orbitals are Kohn–Sham ones at the supercell's one k-point, which misses the band edges, and count from that functional's own valence-band top with no correction for the cell's charge, so they aren't transition levels. The nearest atoms needn't all be bonded.", "host_band_edges_on_r²SCAN's_structure_with_the_mean_potentials_aligned": {"r²SCAN": {"valence_band_top_eV": 0.0, "conduction_band_bottom_eV": 2.66}, "HSE06": {"valence_band_top_eV": -0.92, "conduction_band_bottom_eV": 2.95}}, "host_static_permittivity_in_r²SCAN_principal_values": [6.5, 6.9, 7.7], "r²SCAN": {"moments_and_shares": "within VASP's atomic spheres", "by_charge": {"+4": {"nearest_atoms_Å": {"O": [1.28, 1.29, 1.32], "Zn": [2.47]}, "largest_move_of_a_host_atom_Å": 0.91, "the_cell's_moment_μB": 0, "highest_filled_orbital": {"eV": -0.12, "percent_on_the_guest": 0}, "lowest_empty_orbital": {"eV": 3.04, "percent_on_the_guest": 4}}, "+2": {"nearest_atoms_Å": {"O": [1.29, 1.33], "Zn": [1.96], "Mg": [2.47]}, "largest_move_of_a_host_atom_Å": 0.89, "the_cell's_moment_μB": 0, "highest_filled_orbital": {"eV": 0.33, "percent_on_the_guest": 16}, "lowest_empty_orbital": {"eV": 3.37, "percent_on_the_guest": 4}}, "+1": {"nearest_atoms_Å": {"O": [1.23], "Zn": [2.04, 2.05], "Mg": [2.66]}, "largest_move_of_a_host_atom_Å": 0.79, "the_cell's_moment_μB": 1, "moment_on_the_guest_μB": 0.26, "highest_filled_orbital": {"eV": 1.33, "percent_on_the_guest": 28}, "lowest_empty_orbital": {"eV": 2.53, "percent_on_the_guest": 50}}, "0": {"nearest_atoms_Å": {"O": [1.31], "Zn": [2.0, 2.0], "Mg": [2.35]}, "largest_move_of_a_host_atom_Å": 0.89, "the_cell's_moment_μB": 2, "moment_on_the_guest_μB": 0.58, "highest_filled_orbital": {"eV": 1.91, "percent_on_the_guest": 44}, "lowest_empty_orbital": {"eV": 3.21, "percent_on_the_guest": 24}}}}, "HSE06": {"moments_and_shares": "Hirshfeld's and Voronoi's, in our DFT code", "by_charge": {"+4": {"is_settled": false, "nearest_atoms_Å": {"O": [1.27, 1.28, 1.31], "Zn": [2.45]}, "largest_move_of_a_host_atom_Å": 0.89, "the_cell's_moment_μB": 0, "highest_filled_orbital": {"eV": -0.13, "percent_on_the_guest": 0}, "lowest_empty_orbital": {"eV": 4.3, "percent_on_the_guest": 2}}, "+2": {"is_settled": false, "nearest_atoms_Å": {"O": [1.28, 1.33], "Zn": [1.97], "Mg": [2.48]}, "largest_move_of_a_host_atom_Å": 0.9, "the_cell's_moment_μB": 0, "highest_filled_orbital": {"eV": 0.49, "percent_on_the_guest": 25}, "lowest_empty_orbital": {"eV": 4.61, "percent_on_the_guest": 2}}, "+1": {"is_settled": false, "nearest_atoms_Å": {"O": [1.2], "Zn": [2.08, 2.08], "Mg": [2.67]}, "largest_move_of_a_host_atom_Å": 0.79, "the_cell's_moment_μB": 1, "moment_on_the_guest_μB": 0.38, "highest_filled_orbital": {"eV": 1.68, "percent_on_the_guest": 39}, "lowest_empty_orbital": {"eV": 4.09, "percent_on_the_guest": 54}}, "0": {"is_settled": false, "nearest_atoms_Å": {"O": [1.3], "Zn": [2.02, 2.02], "Mg": [2.34]}, "largest_move_of_a_host_atom_Å": 0.9, "the_cell's_moment_μB": 2, "moment_on_the_guest_μB": 0.87, "highest_filled_orbital": {"eV": 2.36, "percent_on_the_guest": 53}, "lowest_empty_orbital": {"eV": 4.68, "percent_on_the_guest": 33}}}}, "DD-RSH-CAM": {"moments_and_shares": "Hirshfeld's and Voronoi's, in our DFT code", "by_charge": {"+4": {"is_settled": false, "nearest_atoms_Å": {"O": [1.25, 1.27, 1.29], "Zn": [2.41]}, "largest_move_of_a_host_atom_Å": 0.84, "the_cell's_moment_μB": 0, "highest_filled_orbital": {"eV": -0.18, "percent_on_the_guest": 0}, "lowest_empty_orbital": {"eV": 6.14, "percent_on_the_guest": 2}}, "+2": {"is_settled": false, "nearest_atoms_Å": {"O": [1.26, 1.31], "Zn": [2.01], "Mg": [2.46]}, "largest_move_of_a_host_atom_Å": 0.92, "the_cell's_moment_μB": 0, "highest_filled_orbital": {"eV": 0.74, "percent_on_the_guest": 31}, "lowest_empty_orbital": {"eV": 6.49, "percent_on_the_guest": 1}}, "+1": {"is_settled": false, "nearest_atoms_Å": {"O": [1.19], "Zn": [2.13, 2.13], "Mg": [2.66]}, "largest_move_of_a_host_atom_Å": 0.77, "the_cell's_moment_μB": 1, "moment_on_the_guest_μB": 0.41, "highest_filled_orbital": {"eV": 1.96, "percent_on_the_guest": 44}, "lowest_empty_orbital": {"eV": 6.22, "percent_on_the_guest": 49}}, "0": {"is_settled": false, "nearest_atoms_Å": {"O": [1.28], "Zn": [2.05, 2.05], "Mg": [2.33]}, "largest_move_of_a_host_atom_Å": 0.88, "the_cell's_moment_μB": 2, "moment_on_the_guest_μB": 0.92, "highest_filled_orbital": {"eV": 2.74, "percent_on_the_guest": 56}, "lowest_empty_orbital": {"eV": 6.71, "percent_on_the_guest": 3}}}}}, "structure": {"host": {"relaxed_in": "r²SCAN", "relaxed_by": "our DFT code", "cell": {"a": 3.265, "b": 5.614, "c": 5.153}, "sites": [["Mg", "2a", 0, 0.1706, 0], ["Zn", "2b", 0.5, 0.333, 0.5002], ["O", "2a", 0, 0.1638, 0.6163], ["O", "2b", 0.5, 0.3324, 0.1146]], "starting_structure": "an ordered model of a disordered alloy, made by putting other elements into a structure from the Materials Project or the Crystallography Open Database and relaxing it with the learned potential PET-OMat"}, "defect_in_r²SCAN": {"supercell_vectors_Å": [[-6.529, 5.614, 5.153], [-6.529, 5.614, -5.153], [-6.529, -5.614, 5.153]], "the_16_nearest_atoms_from_the_guest_by_charge_Å": {"+4": [["O", -1.15, 0.25, -0.51], ["O", 1.1, 0.19, -0.64], ["O", 0.06, -0.5, 1.22], ["Zn", 0.22, -1.3, -2.09], ["Mg", -1.71, 0.24, 1.9], ["Mg", 1.82, 0.22, 1.92], ["O", 0.09, -2.67, -0.87], ["Mg", -1.53, 2.11, -1.4], ["Mg", 1.64, 2.09, -1.4], ["Zn", 0.07, -2.82, 1.09], ["O", 0.06, 3.0, -0.78], ["O", -1.56, 2.15, 1.88], ["Zn", 0.06, 3.05, 1.2], ["O", 1.69, 2.13, 1.85], ["Zn", -3.38, -0.87, -1.45], ["O", -3.28, -0.8, 1.84]], "+2": [["O", -1.11, 0.66, -0.01], ["O", 0.51, -0.26, 1.2], ["Zn", 1.12, -0.69, -1.46], ["Mg", -1.05, 0.57, 2.17], ["O", 2.62, 0.4, -0.7], ["Mg", -0.8, 2.4, -1.19], ["O", 0.95, -2.53, -0.71], ["Mg", 2.53, 0.43, 1.25], ["Zn", -2.57, -0.6, -1.21], ["Zn", 0.87, -2.64, 1.21], ["O", 0.87, 3.17, -0.58], ["O", -0.77, 2.46, 2.18], ["O", -2.55, -0.59, 2.12], ["O", -2.36, -2.41, -0.6], ["O", 0.89, -0.55, -3.4], ["Mg", 2.51, 2.28, -1.2]], "+1": [["O", 0.0, 0.93, 0.8], ["Zn", -1.83, -0.74, -0.54], ["Zn", 1.83, -0.74, -0.54], ["Mg", 0.0, 2.62, -0.48], ["Mg", 0.0, 0.43, 2.89], ["O", -1.67, -2.52, 0.2], ["O", 1.67, -2.52, 0.2], ["O", -1.65, -0.59, -2.49], ["O", 1.65, -0.59, -2.49], ["Mg", 0.0, 0.31, -3.07], ["O", 0.0, 2.18, -2.38], ["O", 3.24, 0.35, 0.2], ["O", -3.25, 0.35, 0.2], ["O", -1.65, -0.58, 2.83], ["O", 1.65, -0.58, 2.83], ["Mg", 0.0, -3.39, -0.37]], "0": [["O", 0.02, 0.85, 1.0], ["Zn", -1.77, -0.85, -0.37], ["Zn", 1.77, -0.86, -0.38], ["Mg", 0.0, 2.33, -0.34], ["Mg", 0.0, 0.17, -2.76], ["Mg", 0.0, 0.29, 2.88], ["O", -1.69, -0.76, -2.36], ["O", 1.69, -0.77, -2.36], ["O", 0.0, 2.12, -2.31], ["O", -1.68, -2.68, 0.34], ["O", 1.68, -2.68, 0.34], ["O", 3.26, 0.2, 0.34], ["O", -3.26, 0.2, 0.34], ["Mg", 0.0, -3.5, -0.24], ["O", -1.65, -0.74, 3.01], ["O", 1.65, -0.74, 3.01]]}}}, "notes": {"on all the methods": ["Charges from +4 to −2 were calculated, in a supercell of 64 atoms whose images lie 10.0 Å apart. There, at one mean-value k-point, away from Γ, VASP relaxed 192 defect structures with PBEsol, and then, with r²SCAN, the best at each charge that the defect held. A relaxation stops, often at its first step in the second functional, once it is predicted to gain under 4 meV more in the first or 8 meV in the second (16 after its first step), and that gain is counted. One that runs out of steps may have up to 50 meV left. The size correction (after Kumagai and Oba) uses a static permittivity of 6.5 to 7.7 by axis. Of the structures in PBEsol, 120 began from random places, at charges of +4, +2, +1, 0 and −1, and 15 of these came to no usable end. An earlier best structure at each such charge was also relaxed further in PBEsol, towards a tolerance of 0.2 meV. Where PBEsol left other forms near the best there, the lowest few were relaxed in r²SCAN too. Last, 15 in PBEsol began from the best structure of a nearby charge. That stage found no clearly lower state that is counted.", "Only its likeliest places and some random ones were calculated, so a lower one may have been missed.", "A guest that takes a host atom's site, and leaves that atom between the others, can count as this defect too, but the search often misses such forms. The values aren't compared with those of the two as separate defects, which may cost less.", "Only the nearest neighbours are listed, so longer bonds may be left out.", "Every value leaves out spin–orbit coupling, which in r²SCAN hardly changes the host's gap.", "The host was relaxed with its symmetry kept. On a coarser k-mesh that both codes took, VASP's gap with the supercell's PAW files differs from our DFT code's in HSE06 by −0.040 eV (−1.0%), and in DD-RSH-CAM by −0.059 eV (−1.0%). The conduction-band bottom is set by our DFT code's gap, so depths below it from VASP's cells would change by as much against VASP's own.", "DD-RSH-CAM's share of exact exchange comes from the electronic permittivity in r²SCAN, and wasn't made self-consistent. Fitted to the screening in the random-phase approximation on r²SCAN's bands, its inverse range is 1.39 Å⁻¹.", "The search can still miss a lower structure. In 91 settled defects of a random sample, twelve further random starting structures at each charge that they held lowered the least energy at some Fermi level by over 0.1 eV in 11, in r²SCAN's first supercell. The median of those falls was 0.4 eV (17% of the gap), and the largest 1.9 eV. Counting unstable charges too, 27 of 424 states fell by over 0.1 eV. This record's search had one more round than was tested there, and how often that still misses a structure wasn't measured.", "To scale any error here, 0.1 eV is 2.6% of this crystal's gap in HSE06. The tests and other runs of ours that the methods' notes cite mostly used earlier builds of the programs."], "on r²SCAN": ["Aligned by the mean electrostatic potential, HSE06's valence-band top lies 0.92 eV below r²SCAN's, and its conduction-band bottom 0.29 eV above r²SCAN's, whose gap is 2.66 eV with the supercell's settings. Unless it is said below, a deep level stays put while those edges move, so its depth changes by that edge's shift.", "With r²SCAN, VASP also relaxed the states that are stable or nearly so in a larger supercell, of 160 atoms whose images lie 13.1 Å apart, and corrected them likewise. That changed their energies by −0.21 eV at +4, −0.22 eV at +2, −0.04 eV at +1, −0.02 eV at 0 and +0.03 eV at −1. The results include those changes, while the structures and the relaxation that follows a capture are the first cell's. Any other charge takes the change of the nearest one that was repeated. Counting from the valence-band top, the first cell alone gave (+4/+2) unsettled at 1.17 eV; (+2/+1) at 2.16 eV; (+1/0) at 2.86 eV. A still larger cell might move (+2/+1) and the formation energy by up to as much again, either way.", "The level (+4/+2) is where those two charges cross, but the charge +3 may be stable between them, since the search for a trapped electron found, as its lowest, one that has at most a quarter of its orbital on any one atom, and whose depth this method can't give. Such a carrier can still be a small polaron that one atom shares with its neighbours. By r²SCAN or r²SCAN+rVV10, with the self-interaction taken out, most that we examined had over two thirds of their orbital on seven atoms. The charge of +2 may not be stable at all, since the state at a charge of +3 may lie lower. No negative state was found to be stable in the gap (though the crossing (0/−1) lies only 0.34 eV inside the conduction band).", "At a charge of +2, it has 2 O at 1.29 to 1.33 Å, and 2 O atoms have moved 0.7 to 0.9 Å off their sites. At a charge of +1, with one unpaired electron and 60% of the atoms' spin on one C and one O, it has 1 O at 1.23 Å, and one O atom has moved 0.8 Å away from it. At a charge of +4, it has 3 O at 1.28 to 1.32 Å, and one Zn atom has moved 0.9 Å away from it. At a charge of 0, with two unpaired electrons and 68% of the atoms' spin on one C and one O, it has 1 O at 1.31 Å, and one O atom has moved 0.9 Å away from it.", "At a charge of +1 the defect can capture a hole from the valence-band top, which frees 2.34 eV. The atoms then move, by 8.0 amu^½ Å in mass-weighted distance, and give 1.43 eV to phonons, so the emission peaks at 0.91 eV. Of that relaxation, 0.26 eV is the correction for the cell's size, mostly for the ions' polarisation beyond it. The motion and its forces are only those within the cell. Any error in HSE06's gap passes into these energies. So this capture's relaxation probably includes a step from one well to another, which one pair of parabolas doesn't describe, and no phonon energy, Huang–Rhys factor, barrier or width is given. In our tests of an earlier version of this method in GaN, emission peaks were 0.15 to 0.9 eV too low, or 4 to 26% of its gap.", "These further numbers aren't settled. A state at a charge of +3 isn't counted, since a carrier might trap itself more deeply. If it is counted, then by r²SCAN's own states, at +4, +3, +2, +1, 0, −1 and −2, the metastable (+4/+3) lies 1.78 eV below the conduction-band bottom. At a charge of +3 the search for a trapped electron found one that is bound by 2.25 eV, but only 24% of it lies on its leading atom.", "With the Fermi level at the valence-band top, the formation energy is 14.18 eV at a charge of −2. By these runs that charge is never stable, and in a larger cell the defect may not keep it.", "With the Fermi level less than 0.69 eV above the valence-band top its energy is below zero, so it would form until it had pushed the Fermi level back.", "The size correction reaches 4.7 eV in the first supercell, so the energy at a charge of +4 is less sure. HSE06 often makes so wide a gap too narrow, by a few tenths of an eV or, in the widest, by over 2 eV, so levels may lie further from one edge or both than is given, and one just inside the true gap may be missed. The edges' error also passes into the formation energies of charged states, and of those with a shallow or localised carrier.", "The chemical potentials rest on energies at 0 K in r²SCAN, by our DFT code, of the elements, the host and any competing phases, each relaxed within its symmetry and searched for lower magnetic states in small cells. Those phases were picked from lists of known and predicted crystals by earlier calculations and learned potentials' estimates, so one may have been missed. Unmeasured cells that seem to be only the host with a little of the guest weren't counted."], "on HSE06": ["Our DFT code then relaxed the perfect cell and seven of the defect's structures in HSE06, on the same lattice. The perfect cell's atoms moved by up to 0.01 Å, which gained 0.01 eV, and the defect's structures were given the same moves beforehand. The valence-band top and the gap of 3.87 eV are HSE06's by our DFT code for the crystal's own cell, whose atoms were relaxed likewise, but on a k-mesh and with its symmetry kept. That hardly changed the gap.", "At each structure's end our DFT code searched for a lower electronic state, with the net spin free. The atoms were held in that search, so it can miss a state that is lower only once they have moved. For the states that count it found none more than 0.03 eV lower.", "With r²SCAN, VASP also relaxed the states that are stable or nearly so in a larger supercell, of 160 atoms whose images lie 13.1 Å apart, and corrected them likewise. That changed their energies by −0.21 eV at +4, −0.22 eV at +2, −0.04 eV at +1, −0.02 eV at 0 and +0.03 eV at −1. HSE06 wasn't run in that cell, and its energies at those charges are given the same changes. A still larger cell might move a level by up to as much again, either way. Any other charge takes the change of the nearest one that was repeated.", "As the Fermi level rises through the gap, the defect's charge seems to go from +4 to +2, then +1, then 0. (+4/+2) isn't settled: at a charge of +3, the search for a trapped electron found, as its lowest, one that has at most a quarter of its orbital on any one atom, and whose depth this method can't give. Such a carrier can still be a small polaron that one atom shares with its neighbours. By r²SCAN or r²SCAN+rVV10, with the self-interaction taken out, most that we examined had over two thirds of their orbital on seven atoms. Whatever that state's energy, the charges +4 and +2 cross 1.35 eV above the valence-band top and 2.51 eV below the conduction-band bottom. The charge of +2 may not be stable at all, since the state at a charge of +3 may lie lower. (+2/+1) isn't settled, and came out 2.70 eV above the valence-band top and 1.17 eV below the conduction-band bottom. (+1/0) isn't settled, and came out 3.02 eV above the valence-band top and 0.85 eV below the conduction-band bottom. No negative state was found to be stable in the gap (though the crossing (0/−1) lies only 0.43 eV inside the conduction band).", "Counting from the valence-band top, the study from r²SCAN's energies, in the same gap, has (+4/+2) unsettled at 1.17 eV; (+2/+1) at 2.34 eV; (+1/0) at 2.88 eV.", "At a charge of +2, it has 2 O at 1.28 to 1.33 Å, and 2 O atoms have moved 0.7 to 0.9 Å off their sites. At a charge of +1, with one unpaired electron and 64% of the atoms' spin on one C and one O, it has 1 O at 1.20 Å, and one O atom has moved 0.8 Å away from it. At a charge of +4, it has 3 O at 1.27 to 1.31 Å, and one Zn atom has moved 0.9 Å away from it. At a charge of 0, with two unpaired electrons and 66% of the atoms' spin on one C and one O, it has 1 O at 1.30 Å, and one O atom has moved 0.9 Å away from it.", "The defect's own relaxation in HSE06 gained 0.04 eV at +4, 0.02 eV at +2, 0.04 eV at +1, 0.02 eV at 0, 0.01 eV at −1 and 0.03 eV at −2.", "The following capture's numbers are only for information, and aren't settled, since its level isn't. At a charge of +1 the defect can capture a hole from the valence-band top, which frees 2.70 eV. The atoms then move, by 8.0 amu^½ Å in mass-weighted distance, and give 2.03 eV to phonons, so the emission peaks at 0.67 eV. Of that relaxation, 0.30 eV is the correction for the cell's size, mostly for the ions' polarisation beyond it. The motion and its forces are only those within the cell. Any error in HSE06's gap passes into these energies. So this capture's relaxation probably includes a step from one well to another, which one pair of parabolas doesn't describe, and no phonon energy, Huang–Rhys factor, barrier or width is given.", "These further numbers aren't settled. A state at a charge of +3 isn't counted, since a carrier is held only weakly or loosely, and a distortion that wasn't calculated might trap it. If it is counted, then by HSE06's own states, at +4, +3, +2, +1, 0, −1 and −2, the metastable (+4/+3) lies 1.60 eV below the conduction-band bottom, and the uncounted state at a charge of +3 misses being stable by 0.91 eV.", "HSE06 often makes so wide a gap too narrow, by a few tenths of an eV or, in the widest, by over 2 eV, so levels may lie further from one edge or both than is given, and one just inside the true gap may be missed.", "The search can miss holes that are trapped on separate anions, and the hybrid was given a further start for them only where its notes say so, on one choice of atoms. So a state with several holes may lie lower than any here, by some tenths of an eV or more, which would move or add levels on the valence band's side."], "on DD-RSH-CAM": ["Our DFT code then relaxed the perfect cell and seven of the defect's structures in DD-RSH-CAM, on the same lattice. The perfect cell's atoms moved by up to 0.01 Å, which gained 0.01 eV, and the defect's structures were given the same moves beforehand. The valence-band top and the gap of 5.73 eV are DD-RSH-CAM's by our DFT code for the crystal's own cell, whose atoms were relaxed likewise, but on a k-mesh and with its symmetry kept. That widened the gap by 0.01 eV. DD-RSH-CAM's share of exact exchange falls from 100% at short range to 30% at long range, which is the inverse of the crystal's electronic permittivity, and is half way between at 0.3 Å.", "At each structure's end our DFT code searched for a lower electronic state, with the net spin free. The atoms were held in that search, so it can miss a state that is lower only once they have moved. For the states that count it found none more than 0.03 eV lower.", "With r²SCAN, VASP also relaxed the states that are stable or nearly so in a larger supercell, of 160 atoms whose images lie 13.1 Å apart, and corrected them likewise. That changed their energies by −0.21 eV at +4, −0.22 eV at +2, −0.04 eV at +1, −0.02 eV at 0 and +0.03 eV at −1. DD-RSH-CAM wasn't run in that cell, and its energies at those charges are given the same changes. A still larger cell might move a level by up to as much again, either way. Any other charge takes the change of the nearest one that was repeated.", "As the Fermi level rises through the gap, the defect's charge seems to go from +4 to +2, then +1, then 0. (+4/+2) isn't settled: at a charge of +3, the search for a trapped electron found, as its lowest, one that has at most a quarter of its orbital on any one atom, and whose depth this method can't give. Such a carrier can still be a small polaron that one atom shares with its neighbours. By r²SCAN or r²SCAN+rVV10, with the self-interaction taken out, most that we examined had over two thirds of their orbital on seven atoms. Whatever that state's energy, the charges +4 and +2 cross 2.71 eV above the valence-band top and 3.02 eV below the conduction-band bottom. The charge of +2 may not be stable at all, since the state at a charge of +3 may lie lower. (+2/+1) isn't settled, and came out 4.17 eV above the valence-band top and 1.56 eV below the conduction-band bottom. (+1/0) isn't settled, and came out 4.33 eV above the valence-band top and 1.40 eV below the conduction-band bottom. No negative state was found to be stable in the gap (though the crossing (0/−1) lies only 0.08 eV inside the conduction band).", "Counting from the valence-band top, the study from r²SCAN's energies, in HSE06's gap of 3.9 eV, has (+4/+2) unsettled at 1.17 eV; (+2/+1) at 2.34 eV; (+1/0) at 2.88 eV. That puts (+2/+1) 1.52 eV and (+1/0) 0.98 eV below HSE06's conduction-band bottom.", "At a charge of +2, it has 2 O at 1.26 to 1.31 Å, and one O atom has moved 0.9 Å towards it. At a charge of +1, with one unpaired electron and 68% of the atoms' spin on one C and one O, it has 1 O at 1.19 Å, and one O atom has moved 0.8 Å away from it. At a charge of +4, it has 3 O at 1.25 to 1.29 Å, and one Zn atom has moved 0.8 Å away from it. At a charge of 0, with two unpaired electrons and 69% of the atoms' spin on one C and one O, it has 1 O at 1.28 Å, and one O atom has moved 0.9 Å away from it.", "The defect's own relaxation in DD-RSH-CAM gained 0.14 eV at +4, 0.09 eV at +2, 0.12 eV at +1, 0.07 eV at 0, 0.04 eV at −1 and 0.05 eV at −2.", "The following capture's numbers are only for information, and aren't settled, since its level isn't. At a charge of +1 the defect can capture a hole from the valence-band top, which frees 4.17 eV. The atoms then move, by 8.3 amu^½ Å in mass-weighted distance, and give 2.57 eV to phonons, so the emission peaks at 1.61 eV. Of that relaxation, 0.36 eV is the correction for the cell's size, mostly for the ions' polarisation beyond it. The motion and its forces are only those within the cell. Any error in DD-RSH-CAM's gap passes into these energies. So this capture's relaxation probably includes a step from one well to another, which one pair of parabolas doesn't describe, and no phonon energy, Huang–Rhys factor, barrier or width is given.", "These further numbers aren't settled. A state at a charge of +3 isn't counted, since a carrier is held only weakly or loosely, and a distortion that wasn't calculated might trap it. If it is counted, then by DD-RSH-CAM's own states, at +4, +3, +2, +1, 0, −1 and −2, the metastable (+4/+3) lies 2.13 eV below the conduction-band bottom, and the uncounted state at a charge of +3 misses being stable by 0.89 eV.", "In our tests on oxides of Zn, Cd or main-group metals, DD-RSH-CAM's gap was usually wider than the measured one, in nine of them by 0.7 eV on average. So this gap may be too wide, and levels may lie nearer one edge or both than is given.", "The search can miss holes that are trapped on separate anions, and the hybrid was given a further start for them only where its notes say so, on one choice of atoms. So a state with several holes may lie lower than any here, by some tenths of an eV or more, which would move or add levels on the valence band's side."]}, "run_times": ["HSE06 single point, with a search for lower states, in our DFT code, 2 runs (64 to 65 atoms): 132 to 159 s each on 8 vCPUs (AMD EPYC, Intel Xeon).", "HSE06 relaxation, with a search for lower states, in our DFT code, 9 runs (64 to 65 atoms): 133 to 1,479 s each on 8 vCPUs (AMD EPYC, Intel Xeon).", "HSE06 band edges of the host in our DFT code (8 atoms): 12 s on 16 vCPUs (AMD EPYC).", "HSE06 relaxation of the host's own cell in our DFT code (8 atoms): 16 s on 8 vCPUs (AMD EPYC).", "HSE06 band edges of the host in our DFT code (8 atoms): 24 s on 8 vCPUs (AMD EPYC).", "DD-RSH-CAM single point, with a search for lower states, in our DFT code, 2 runs (64 to 65 atoms): 104 to 240 s each on 8 vCPUs (AMD EPYC).", "DD-RSH-CAM relaxation, with a search for lower states, in our DFT code, 9 runs (64 to 65 atoms): 191 to 2,178 s each on 8 vCPUs (AMD EPYC, Intel Xeon).", "DD-RSH-CAM band edges of the host in our DFT code (8 atoms): 14 s on 16 vCPUs (AMD EPYC).", "DD-RSH-CAM relaxation of the host's own cell in our DFT code (8 atoms): 81 s on 8 vCPUs (Intel Xeon).", "DD-RSH-CAM band edges of the host in our DFT code (8 atoms): 54 s on 8 vCPUs (Intel Xeon).", "HSE06 single point of a reference in our DFT code (4 atoms): 24 s on 8 vCPUs (AMD EPYC).", "r²SCAN single point, with a search for lower states, in our DFT code, 5 runs (64 to 65 atoms): 28 to 181 s each on 8 vCPUs (AMD EPYC, Intel Xeon).", "r²SCAN single point of a reference in our DFT code (4 atoms): 4 s on 8 vCPUs (AMD EPYC)."]}